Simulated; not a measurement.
{"formula": "Zn4Ga7Al", "space_group": "P-3m1", "property": "electric field gradients and quadrupole couplings", "method": {"name": "r²SCAN", "program": "dft", "known_error": "In our tests on 74 crystals, 83 quadrupole couplings of various elements lay typically 10% from the measured ones, and within 25% four times in five, though small ones can be far off."}, "notes": ["The gradients are for atoms at rest. Vzz is the tensor's principal value of largest size. A coupling is the size of eQVzz/h, for the isotope's tabulated quadrupole moment Q (Stone, IAEA, INDC(NDS)-0833, 2021). A site's number counts its element's sites in the structure's order."], "structure": {"cell": {"a": 3.136, "c": 23.619}, "sites": [["Zn", "2d", "1/3", "2/3", 0.0827], ["Zn", "2d", "1/3", "2/3", 0.3326], ["Ga", "1a", 0, 0, 0], ["Ga", "2c", 0, 0, 0.2505], ["Ga", "2d", "1/3", "2/3", 0.5852], ["Ga", "2d", "1/3", "2/3", 0.835], ["Al", "1b", 0, 0, 0.5]], "relaxed_in": "r²SCAN", "starting_structure": "a calculated one from the Alexandria database"}, "values": {"sites": {"Zn1": {"Vzz_1e21_V_per_m2": -4.35, "asymmetry": 0.0, "isotope": "67Zn", "quadrupole_coupling_size_MHz": 12.8, "highest_NQR_line_MHz": 3.85}, "Zn2": {"Vzz_1e21_V_per_m2": -4.08, "asymmetry": 0.0, "isotope": "67Zn", "quadrupole_coupling_size_MHz": 12.0, "highest_NQR_line_MHz": 3.61}, "Ga1": {"Vzz_1e21_V_per_m2": -7.26, "asymmetry": 0.0, "isotope": "69Ga", "quadrupole_coupling_size_MHz": 30.0, "highest_NQR_line_MHz": 15.0}, "Ga2": {"Vzz_1e21_V_per_m2": -6.91, "asymmetry": 0.0, "isotope": "69Ga", "quadrupole_coupling_size_MHz": 28.6, "highest_NQR_line_MHz": 14.3}, "Ga3": {"Vzz_1e21_V_per_m2": -7.68, "asymmetry": 0.0, "isotope": "69Ga", "quadrupole_coupling_size_MHz": 31.7, "highest_NQR_line_MHz": 15.9}, "Ga4": {"Vzz_1e21_V_per_m2": -6.83, "asymmetry": 0.0, "isotope": "69Ga", "quadrupole_coupling_size_MHz": 28.2, "highest_NQR_line_MHz": 14.1}, "Al": {"Vzz_1e21_V_per_m2": -1.99, "asymmetry": 0.0, "Vzz_axis": "along c", "isotope": "27Al", "quadrupole_coupling_size_MHz": 7.04, "highest_NQR_line_MHz": 2.11}}}, "ground_state": {"method": "r²SCAN", "program": "dft", "energy_above_hull_meV_per_atom": 94, "magnetic_order": "none"}, "notes_on_the_results": {"notes": ["By Löwdin's projections, Al's p orbital along the axis of Vzz holds 0.68 electrons, and the two across it 0.60 each on average. These counts move charge from anions to cations, so they compare only between sites with like neighbours, and to about 0.03 electron. In our tests an imbalance of under 0.2 electron followed the gradient poorly.", "At Zn1, Zn2, Ga1, Ga2, Ga3 and Ga4, a coarser mesh of k-points may change the gradient by up to a quarter, or by 0.04 × 10²¹ V/m² where it is small."]}, "run_times": {"this_property": ["r²SCAN single point with electric field gradients (12 atoms, 1,089 k-points): 16 s on 16 vCPUs (AMD EPYC).", "r²SCAN single point with electric field gradients (12 atoms, 576 k-points): 31 s on 4 vCPUs (AMD EPYC).", "r²SCAN single point (12 atoms, 576 k-points): 44 s on 4 vCPUs (AMD EPYC).", "Together these used 9.3 vCPU-minutes."]}}